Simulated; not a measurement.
{"formula": "Y2MgPt4Zn3", "space_group": "P-4m2", "property": "Bader charges", "method": {"name": "r²SCAN, with Bader's analysis of the density", "program": "our DFT code", "known_error": "In our tests on over 100 crystals, our DFT code's and VASP's mean charges of an element differed by 0.01 e in the median, and by about 0.3 e at most, in perchlorates, where our DFT code's match a calculation with all the electrons."}, "notes": ["Sites are numbered by element in the order of the structure's list, and are given only where an element's atoms differ by 0.05 e or more.", "A Bader charge is not an oxidation state: in a salt it's usually smaller, and in an alloy it also counts how the atoms share the space.", "Our own script averages the atoms' charges, and gives any maximum of the density on a bond between two like atoms of a non-metal or metalloid to those atoms.", "Electrons between the atoms, as in an electride, count as an atom's unless the density has a maximum there.", "The values leave out spin–orbit coupling."], "values": {"mean_charges_e": {"Y": 1.86, "Mg": 1.57, "Pt": -1.44, "Zn": 0.16}, "charges_of_unlike_sites_e": {"Pt1": -0.88, "Pt2": -0.89, "Pt3": -2.0, "Zn1": 0.09, "Zn2": 0.19}, "mean_basin_volumes_Å3": {"Y": 15.6, "Mg": 5.8, "Pt": 26.0, "Zn": 14.2}}, "structure": {"cell": {"a": 4.036, "c": 11.262}, "sites": [["Y", "2g", 0, 0.5, 0.2629], ["Mg", "1a", 0, 0, 0], ["Pt", "1c", 0.5, 0.5, 0.5], ["Pt", "1d", 0, 0, 0.5], ["Pt", "2g", 0, 0.5, 0.8501], ["Zn", "1b", 0.5, 0.5, 0], ["Zn", "2g", 0, 0.5, 0.6321]], "relaxed_in": "r²SCAN", "starting_structure": "a calculated one from the Alexandria database"}, "ground_state": {"method": "r²SCAN", "program": "our DFT code", "energy_above_hull_meV_per_atom": 73, "magnetic_order": "none"}, "run_times": {"this_property": ["Our DFT code, r²SCAN single point with Bader charges (10 atoms, 432 k-points): 28 s on 4 vCPUs (Intel Xeon)."]}}